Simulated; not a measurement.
{"formula": "Ti3Si", "space_group": "Pm-3m", "property": "electric field gradients and quadrupole couplings", "method": {"name": "r²SCAN", "program": "dft", "known_error": "In our tests on 74 crystals, 83 quadrupole couplings of various elements lay typically 10% from the measured ones, and within 25% four times in five, though small ones can be far off."}, "notes": ["The gradients are for atoms at rest. Vzz is the tensor's principal value of largest size. A coupling is the size of eQVzz/h, for the isotope's tabulated quadrupole moment Q (Stone, IAEA, INDC(NDS)-0833, 2021)."], "structure": {"cell": {"a": 3.96}, "sites": [["Ti", "3c", 0, 0.5, 0.5], ["Si", "1a", 0, 0, 0]], "relaxed_in": "r²SCAN", "starting_structure": "a calculated one from the Open Quantum Materials Database"}, "values": {"sites": {"Ti": {"Vzz_1e21_V_per_m2": -4.32, "asymmetry": 0.0, "Vzz_axis": "along ⟨100⟩", "isotope": "49Ti", "quadrupole_coupling_size_MHz": 25.8, "highest_NQR_line_MHz": 5.53}, "Si": {"Vzz_1e21_V_per_m2": 0.0}}}, "ground_state": {"method": "r²SCAN", "program": "dft", "energy_above_hull_meV_per_atom": 97, "magnetic_order": "none"}, "notes_on_the_results": {"notes": ["Among the atoms of Ti, Vzz lies along 3 different directions.", "The remaining notes are on the crystal's structure and ground state.", "Another structure of this formula, one from the Materials Project in space group P4_2/n, lies 89 meV per atom below the crystal."]}, "run_times": {"this_property": ["r²SCAN single point with electric field gradients, 2 runs (4 atoms): 12 s (6,912 k-points) and 22 s (16,000 k-points) on 4 vCPUs (Intel Xeon)."]}}